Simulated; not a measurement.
{"formula": "Hg4CdTe5", "space_group": "P3m1", "property": "vacancy", "of": {"defect": "Te vacancy", "charge": 0}, "method": {"name": "r²SCAN+rVV10 supercell, relaxed in a fixed cell", "program": "dft", "known_error": "In 25 pure metals the vacancy's energy was 0.3 eV from the measured one on average and up to 1.1 eV off; no alloy or metallic compound was checked, and of magnetic compounds only two oxides, whose O vacancies were 0.3 and 0.9 eV too high."}, "notes": ["An element's sites are numbered in the order in which the structure lists them.", "The values leave out spin–orbit coupling."], "caution": "The crystal's structure or ground state is in some doubt; see the notes after the results.", "values": {"formation_energy_with_its_atom_put_in_its_element_eV": null, "element_as": null, "change_of_net_moment_muB": null}, "structure": {"cell": {"a": 4.606, "c": 37.833}, "sites": [["Hg", "1a", 0, 0, 0], ["Hg", "1a", 0, 0, 0.1999], ["Hg", "1a", 0, 0, 0.3996], ["Hg", "1a", 0, 0, 0.5996], ["Hg", "1a", 0, 0, 0.7998], ["Hg", "1b", "1/3", "2/3", 0.4995], ["Hg", "1b", "1/3", "2/3", 0.6997], ["Hg", "1b", "1/3", "2/3", 0.8999], ["Cd", "1b", "1/3", "2/3", 0.0997], ["Cd", "1b", "1/3", "2/3", 0.2994], ["Te", "1a", 0, 0, 0.0749], ["Te", "1a", 0, 0, 0.2747], ["Te", "1a", 0, 0, 0.4744], ["Te", "1a", 0, 0, 0.6745], ["Te", "1a", 0, 0, 0.8746], ["Te", "1b", "1/3", "2/3", 0.1745], ["Te", "1b", "1/3", "2/3", 0.3743], ["Te", "1b", "1/3", "2/3", 0.5744], ["Te", "1b", "1/3", "2/3", 0.7745], ["Te", "1b", "1/3", "2/3", 0.9747]], "relaxed_in": "r²SCAN+rVV10", "starting_structure": "a calculated one from the Alexandria database"}, "ground_state": {"method": "r²SCAN+rVV10", "program": "dft", "energy_above_hull_meV_per_atom": 8, "magnetic_order": "none"}, "notes_on_the_results": {"notes": ["Its energy isn't settled. Of the 65 atoms over 5.4 Å away, it moves 1 by more than the 0.5 Å that is allowed. The largest such move is Hg's 0.59 Å, so the supercell may be too small for it, or the crystal unstable. In a supercell of 80 atoms that repeats every 9.2 Å, the calculation gave 1.24 eV for the vacancy on Te8, against trigonal Te (space group P3_121). A lone vacancy's energy in this crystal may be very different, so nothing here counts as a value. A learned potential (PET-OMat) gave DFT its first guess.", "The remaining notes are on the crystal's structure and ground state.", "The ground state's bands, in r²SCAN+rVV10, touch or overlap only slightly, and that functional can close a real gap."]}, "run_times": {"this_property": ["The learned potential PET-OMat, relaxations of a supercell with a vacancy (79 atoms, 10 defect positions): 2.5 min on 16 vCPUs (AMD EPYC).", "r²SCAN+rVV10 relaxation in a fixed cell, 31 runs (9 k-points): from 97 s (79 atoms, 6 steps) to 8.9 min (79 atoms, 22 steps) on 16 vCPUs (AMD EPYC), summing to 1.7 h.", "r²SCAN+rVV10 single point (20 atoms, 392 k-points): 60 s on 16 vCPUs (AMD EPYC).", "r²SCAN+rVV10 single point (20 atoms, 36 k-points): 37 s on 4 vCPUs (Intel Xeon Platinum 8375C).", "r²SCAN+rVV10 single point, 16 runs (79 atoms): from 39 s (9 k-points) to 13 min (98 k-points) on 16 vCPUs (AMD EPYC), summing to 68 min.", "Together these used 46 vCPU-hours.", "Its runs, timed or not, include those on the perfect crystal, but not any shared ones behind its element's energy."]}}